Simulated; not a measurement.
{"formula": "InGa2I3", "space_group": "I4/mmm", "property": "electric field gradients and quadrupole couplings", "method": {"name": "r²SCAN+rVV10", "program": "dft", "known_error": "In our tests on 74 crystals, 83 quadrupole couplings of various elements lay typically 10% from the measured ones, and within 25% four times in five, though small ones can be far off."}, "notes": ["The gradients are for atoms at rest. Vzz is the tensor's principal value of largest size. A coupling is the size of eQVzz/h, for the isotope's tabulated quadrupole moment Q (Stone, IAEA, INDC(NDS)-0833, 2021). A site's number counts its element's sites in the structure's order.", "Spin–orbit coupling is left out, which can move the gradients at and beside In and I. In our tests it moved some heavy elements' by next to nothing, and Bi's in Bi₂Se₃ by over half.", "The remaining notes are on the crystal's structure and ground state.", "The gap of a halide in r²SCAN+rVV10 is typically 25 to 35% too narrow, by our tests."], "values": {"sites": {"In": {"Vzz_1e21_V_per_m2": 2.78, "asymmetry": 0.0, "isotope": "115In", "quadrupole_coupling_size_MHz": 51.9, "highest_NQR_line_MHz": 8.65}, "Ga": {"Vzz_1e21_V_per_m2": -1.24, "asymmetry": 0.0, "isotope": "69Ga", "quadrupole_coupling_size_MHz": 5.11, "highest_NQR_line_MHz": 2.55}, "I1": {"Vzz_1e21_V_per_m2": -0.62, "asymmetry": 0.0, "Vzz_axis": "along c (towards a neighbouring Ga)", "isotope": "127I", "quadrupole_coupling_size_MHz": 10.4, "highest_NQR_line_MHz": 3.11}, "I2": {"Vzz_1e21_V_per_m2": 0.86, "asymmetry": 0.0, "Vzz_axis": "along c (along its bonds to Ga and In)", "isotope": "127I", "quadrupole_coupling_size_MHz": 14.3, "highest_NQR_line_MHz": 4.28}}}, "structure": {"cell": {"a": 4.7, "c": 19.891}, "sites": [["In", "2a", 0, 0, 0], ["Ga", "4e", 0, 0, 0.3316], ["I", "2b", 0, 0, 0.5], ["I", "4e", 0, 0, 0.1724]], "relaxed_in": "r²SCAN+rVV10", "starting_structure": "a calculated one from the Alexandria database"}, "ground_state": {"method": "r²SCAN+rVV10", "program": "dft", "energy_above_hull_meV_per_atom": 127, "magnetic_order": "none"}, "notes_on_the_results": {"notes": ["By Löwdin's projections, I1's p orbital along the axis of Vzz holds 1.72 electrons, and the two across it 1.70 each on average; I2's p orbital along the axis of Vzz holds 1.70 electrons, and the two across it 1.71 each on average. These counts move charge from anions to cations, so they compare only between sites with like neighbours, and to about 0.03 electron. In our tests an imbalance of under 0.2 electron followed the gradient poorly."]}, "run_times": {"this_property": ["r²SCAN+rVV10 single point with electric field gradients (6 atoms, 243 k-points): 19 s on 4 vCPUs (Intel Xeon).", "r²SCAN+rVV10 single point (6 atoms, 243 k-points): 18 s on 4 vCPUs (Intel Xeon).", "Together these used 2.5 vCPU-minutes."]}}